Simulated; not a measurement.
{"formula": "VBO3", "space_group": "P2_1/m", "property": "magnetic ordering temperature, exchange couplings and magnons", "method": {"name": "r²SCAN+U (U = 1 eV on V) fit to collinear orders' energies, with a classical Monte Carlo", "program": "The DFT code and UppASD 6.0.2", "known_error": "On oxides and fluorides with a U it was mostly too low, and came within a quarter of the measured ordering temperature for 7 of 9 in our first test but only 1 of 11 in a second, where it gave 0.1 to 2 times the measured one, and it was far too high for a ferromagnetic iodide."}, "notes": ["The couplings are from the energies of collinear orders, with the relaxed crystal held. 17 runs were made, in cells of up to 20 atoms. The k-meshes have 48 to 96 points.", "The Curie–Weiss temperature is much rougher than an ordering temperature, and can have the wrong sign where couplings compete.", "A coupling's neighbours are the number of such pairs that an atom of its first site has, on average.", "With the same couplings, quantum spins S would have mean-field and Curie–Weiss temperatures (S + 1)/S times as large as these classical ones.", "With a U the couplings and magnons may still be too strong. Classical spins order too low, which can hide that in the temperature.", "The remaining notes are on the crystal's structure and ground state.", "In our tests on oxides, the gap in r²SCAN with a U missed measured ones by 0.5 eV on average, and was about as often too wide as too narrow.", "r²SCAN+U can choose the wrong magnetic order, or give one to a crystal that really has none.", "With a U, an order of the d orbitals can distort a crystal far more than it really does."], "caution": "Some of these results are doubtful; see the notes after them.", "values": {"curie_temperature_K": 30, "mean_field_temperature_K": 46, "curie_weiss_temperature_K": 46, "model_keeps_the_order": true, "magnon_bandwidth_meV": 23, "spin_wave_stiffness_meV_Å2": 21, "exchange_stiffness_pJ_per_m": 0.36, "mean_spins_with_what_they_induce_μB": {"V": 2.0}, "chief_couplings": [{"pair": "V–V", "distance_Å": 3.13, "neighbours": 2, "J_meV": 3.29}, {"pair": "V–V", "distance_Å": 3.63, "neighbours": 2, "J_meV": 1.92}, {"pair": "V–V", "distance_Å": 4.4, "neighbours": 2, "J_meV": 0.27}, {"pair": "V–V", "distance_Å": 4.51, "neighbours": 2, "J_meV": -0.44}, {"pair": "V–V", "distance_Å": 4.79, "neighbours": 4, "J_meV": 0.13}, {"pair": "V–V", "distance_Å": 5.7, "neighbours": 4, "J_meV": 0.2}, {"pair": "V–V", "distance_Å": 5.79, "neighbours": 4, "J_meV": 0.12}]}, "measured": ["Measured on VBO3 (calcite type, R-3c): Curie temperature 32.5 K.", "Measured on VBO3 (R-3c): Curie temperature 32 K (roughly)."], "structure": {"cell": {"a": 3.131, "b": 7.257, "c": 4.397, "beta": 108.57}, "sites": [["V", "2a", 0, 0, 0], ["B", "2e", 0.2757, 0.25, 0.562], ["O", "2e", 0.1075, 0.25, 0.2352], ["O", "4f", 0.3612, 0.0885, 0.735]], "relaxed_in": "r²SCAN+U (U = 1 eV on V)", "starting_structure": "a calculated one from the Alexandria database"}, "ground_state": {"method": "r²SCAN+U", "program": "dft", "energy_above_hull_meV_per_atom": 45, "magnetic_order": "ferromagnetic"}, "notes_on_the_results": {"notes": ["They are fitted to E = −Σ J e·e over pairs of unit vectors, so a positive J favours parallel spins. There are 7 couplings, out to 5.8 Å, which take in those of longer bonds. The model lacks a coupling between spins two steps apart along a row of neighbours, at 6.3 Å, which no order in a merely doubled cell can show. The fit misses the energies by 0.02 meV per spin, where those energies span 11 meV per spin.", "All of one atom's couplings add up to: V +11.9 meV.", "In the model this order is stable against every small turn, so no spiral, canting or other order lies lower. But the coupling that the model lacks, two steps along a row, can turn such an order into a spiral, and usually lowers the ordering temperature. So a spiral isn't ruled out for the crystal.", "The magnons are from linear spin-wave theory without anisotropy. Their stiffness is the geometric mean of three principal values that run from 7.2 to 37 meV Å².", "The remaining notes are on the crystal's structure and ground state.", "The crystal's relaxation began in space group Cmcm with 10 atoms in the primitive cell, and didn't keep that symmetry.", "The crystal lies 45 meV per atom above another structure of this formula, a measured one (COD 7209472) in space group R-3c."]}, "run_times": {"this_property": ["r²SCAN+U single point, 17 runs (spin-polarised): from 11 s (10 atoms, 96 k-points) to 23 s (20 atoms, 48 k-points) on 4 vCPUs (AMD EPYC), summing to 4.4 min.", "UppASD, classical Heisenberg Monte Carlo temperature scan with the model's ground state and spin waves (2 spins and 20 couplings per cell, supercells of some thousands of spins): 25 s on 16 vCPUs (AMD EPYC).", "Together these used 24 vCPU-minutes."]}}